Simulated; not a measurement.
{"formula": "Mg2Hf2Zr", "space_group": "I4/mmm", "property": "electric field gradients and quadrupole couplings", "method": {"name": "r²SCAN", "program": "dft", "known_error": "In our tests on 74 crystals, 83 quadrupole couplings of various elements lay typically 10% from the measured ones, and within 25% four times in five, though small ones can be far off."}, "notes": ["The gradients are for atoms at rest. Vzz is the tensor's principal value of largest size. A coupling is the size of eQVzz/h, for the isotope's tabulated quadrupole moment Q (Stone, IAEA, INDC(NDS)-0833, 2021).", "Spin–orbit coupling is left out, which can move the gradients at and beside Hf. In our tests it moved some heavy elements' by next to nothing, and Bi's in Bi₂Se₃ by over half."], "caution": "Some of these results are doubtful; see the notes after them.", "values": {"sites": {"Mg": {"Vzz_1e21_V_per_m2": -0.05, "asymmetry": 0.0, "Vzz_axis": "along c", "isotope": "25Mg", "quadrupole_coupling_size_MHz": 0.242, "highest_NQR_line_MHz": 0.073}, "Hf": {"Vzz_1e21_V_per_m2": 8.58, "asymmetry": 0.0, "isotope": "177Hf", "quadrupole_coupling_size_MHz": 700, "highest_NQR_line_MHz": 150}, "Zr": {"Vzz_1e21_V_per_m2": -2.58, "asymmetry": 0.0, "isotope": "91Zr", "quadrupole_coupling_size_MHz": 11.0, "highest_NQR_line_MHz": 3.29}}}, "structure": {"cell": {"a": 3.167, "c": 22.275}, "sites": [["Mg", "4e", 0, 0, 0.2012], ["Hf", "4e", 0, 0, 0.4005], ["Zr", "2a", 0, 0, 0]], "relaxed_in": "r²SCAN", "starting_structure": "a calculated one from the Alexandria database"}, "ground_state": {"method": "r²SCAN", "program": "dft", "energy_above_hull_meV_per_atom": 49, "magnetic_order": "none"}, "notes_on_the_results": {"notes": ["At Hf and Zr, a coarser mesh of k-points may change the gradient by up to a quarter, or by 0.04 × 10²¹ V/m² where it is small."]}, "run_times": {"this_property": ["r²SCAN single point with electric field gradients (5 atoms, 3,888 k-points): 13 s on 16 vCPUs (AMD EPYC).", "r²SCAN single point with electric field gradients (5 atoms, 1,600 k-points): 15 s on 4 vCPUs (AMD EPYC).", "Together these used 4.5 vCPU-minutes."]}}